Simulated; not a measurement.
{"formula": "Sc8IrGa3", "space_group": "P6_3mc", "property": "Mössbauer parameters", "of": {"nucleus": "193Ir"}, "method": {"name": "r²SCAN", "program": "dft", "known_error": "These runs use's own PAW data, which differ from the ground state's."}, "notes": ["Spin–orbit coupling is left out, which can move the gradients at and beside Ir. In our tests it moved some heavy elements' by next to nothing, and Bi's in Bi₂Se₃ by over half."], "caution": "The crystal's structure or ground state is in some doubt; see the notes after the results.", "structure": {"cell": {"a": 9.42, "c": 6.402}, "sites": [["Sc", "2a", 0, 0, 0], ["Sc", "2b", "1/3", "2/3", 0.1214], ["Sc", "6c", 0.1708, 0.8292, 0.7727], ["Sc", "6c", 0.4714, 0.5286, 0.4831], ["Ir", "2b", "1/3", "2/3", 0.7152], ["Ga", "6c", 0.1642, 0.8358, 0.2366]], "relaxed_in": "r²SCAN", "starting_structure": "a guess, made by putting other elements into another crystal's structure, and relaxing or resizing it with learned potentials"}, "values": {"sites": {"Ir": {"isomer_shift_mm_per_s": 2.55, "quadrupole_splitting_mm_per_s": 1.78, "Vzz_1e21_V_per_m2": 11.5, "asymmetry": 0, "Vzz_axis": "along c (towards a neighbouring Sc)"}}}, "ground_state": {"method": "r²SCAN", "program": "dft", "energy_above_hull_meV_per_atom": 0, "magnetic_order": "none"}, "notes_on_the_results": {"notes": ["The parameters are for atoms at rest. Velocities are for the γ ray of 73 keV. The splitting has the sign of eQVzz, for the ground level's tabulated quadrupole moment Q of +751 mb (Stone, IAEA, INDC(NDS)-0833, 2021).", "By Löwdin's projections in the DFT code, Ir's d orbitals hold 8.01 electrons, and dxy + dx²−y² − (dxz + dyz)/2 − dz² is −0.03, with z along the axis of Vzz. These counts move charge from anions to cations, so they compare only between sites with like neighbours, and to about 0.03 electron. A positive imbalance makes Vzz more positive, but uneven p orbitals, which aren't counted, often outweigh it.", "The isomer shift is against Ir metal, from the density at the nucleus by a straight line that is fitted to the measured shifts of 7 sites. So few sites make the known error itself unsure, and five of them are complex ions, which we calculated in salts of our own choice.", "The remaining notes are on the crystal's structure and ground state.", "The ground state's bands, in r²SCAN, touch or overlap only slightly, and that functional can close a real gap."]}, "run_times": {"this_property": ["r²SCAN single point with electric field gradients (24 atoms, 490 k-points): 4.6 min on 4 vCPUs (Intel Xeon).", "r²SCAN single point with electric field gradients on a coarser k-mesh as a check (24 atoms, 216 k-points): 86 s on 4 vCPUs (Intel Xeon).", "r²SCAN single point (24 atoms, 216 k-points): 41 s on 16 vCPUs (AMD EPYC).", "Together these used 35 vCPU-minutes."]}}